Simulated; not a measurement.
{"formula": "NaLuCl4", "space_group": "Pbcn", "property": "lattice thermal conductivity", "of": {"temperature_K": 600}, "method": {"name": "the phonons' Boltzmann equation with three-phonon, four-phonon and isotope scattering, and wave-like tunnelling between branches, on forces from r²SCAN+rVV10", "program": "The DFT code, phono3py 4.13 and FourPhonon 1.3, with our own scripts for the force constants", "known_error": "In our tests near 300 K, some in PBEsol, crystals that were too anharmonic for this method or had imaginary modes came out at 0.3 to 4 times the measured value."}, "notes": ["The crystal is taken as perfectly ordered, and any mixing of its elements on one kind of site, as in a solid solution, would usually lower the conductivity, and greatly if their masses differ widely.", "An element's sites are numbered in the order in which the structure lists them.", "Wavevectors q are in the reciprocal axes of the conventional cell.", "The remaining notes are on the crystal's structure and ground state.", "The gap of a halide in r²SCAN+rVV10 is typically 25 to 35% too narrow, by our tests."], "caution": "Some of these results are doubtful; see the notes after them.", "values": {"conductivity_W_per_m_K": null}, "structure": {"cell": {"a": 6.1, "b": 15.686, "c": 6.531}, "sites": [["Na", "4c", 0, 0.181, 0.25], ["Lu", "4c", 0, 0.4271, 0.25], ["Cl", "8d", 0.2371, 0.4495, 0.5766], ["Cl", "8d", 0.2437, 0.3162, 0.0969]], "relaxed_in": "r²SCAN+rVV10", "starting_structure": "a calculated one from the Materials Project"}, "ground_state": {"method": "r²SCAN+rVV10", "program": "dft", "energy_above_hull_meV_per_atom": 0, "magnetic_order": "none"}, "notes_on_the_results": {"notes": ["The conductivity isn't settled, since in displacements as large as thermal motion's at 600 K the cubic forces are 33.2% of the harmonic ones, and we trust force constants of the lattice at rest only up to 30%. The fitted force constants give no imaginary phonon.", "Its phonons' widths are on average 14.7% of their frequencies, where we trust this perturbation theory only up to 8%. Without four-phonon scattering, whose calculated rates are unsure once they are so high, the mean width would be 7.9%. The solution itself came to 0.47 W/(m K), as a mean over directions. That and the figures below may be far off, and count as no values. In our tests, crystals that were too anharmonic mostly came out at 0.4 to 0.9 times their measured conductivities, but CuI at 4 times. The force constants were fitted to the forces in 58 randomly displaced supercells, with Born charges found by perturbation theory with r²SCAN.", "By direction, the solution came to 0.44 W/(m K) along a, 0.40 along b and 0.56 along c.", "The heat capacity is 1.57 MJ/(m³ K). In displacements as large as classical thermal motion's, the cubic forces are 33% of the harmonic ones. The strongest bonds set that figure, which says little of a loosely held atom. Over all the modes, most of which carry little heat, the phonons' widths are on average 14.7% of their frequencies, and would be 7.9% without four-phonon scattering. Four-phonon collisions make 24% of the scattering of those that carry the heat.", "Half of the heat is carried by phonons below 26 cm⁻¹, and nine tenths below 106, in a spectrum that reaches 305. Half is carried by free paths of over 6.1 nm, in modes that hold 0.73% of the heat capacity. Half is carried by phonons that are faster than 1.4 km/s, and half by those that live longer than 4.6 ps. These medians follow whichever modes still carry the heat, so more scattering can raise them.", "By frequency, in steps of 20 cm⁻¹ from zero, the shares of the heat are 34, 40, 6, 5, 4, 2, 4 and 1%, with 4% above 160. By branch, counted from the lowest at each wavevector, the first 6 carry 22, 21, 14, 8, 11 and 2%, and the other 66 together 22%.", "These are the 8 modes with the largest shares of the heat on this mesh of 243 wavevectors, each with its number of equivalent wavevectors, its frequency, speed and lifetime, and their joint share: branch 3 at q = (0, 0, 1/9), ×2, 20 cm⁻¹, 3.3 km/s, 11 ps, 4.1%; branch 1 at q = (0, 0, 1/9), ×2, 10 cm⁻¹, 1.8 km/s, 34 ps, 3.7%; branch 4 at q = (0, 1/3, 0), ×2, 22 cm⁻¹, 3.0 km/s, 6.3 ps, 2.8%; branch 5 at q = (0, 1/3, 1/9), ×4, 29 cm⁻¹, 2.8 km/s, 4.7 ps, 2.7%; branch 2 at q = (0, 1/3, 0), ×2, 12 cm⁻¹, 1.7 km/s, 19 ps, 2.6%; branch 3 at q = (1/9, 0, 0), ×2, 16 cm⁻¹, 2.6 km/s, 10 ps, 2.6%; branch 1 at q = (1/9, 0, 1/9), ×4, 13 cm⁻¹, 1.5 km/s, 17 ps, 2.5%; branch 3 at q = (1/9, 0, 1/9), ×4, 26 cm⁻¹, 2.3 km/s, 5.8 ps, 2.1%. The modes nearest Γ also stand for the longer waves that the mesh misses, so their shares, and those of the lowest frequencies, depend on the mesh. The four-phonon rates are sampled at random, so the lifetime and share of a mode that is scattered mostly that way can be far off.", "It would be 19% higher without four-phonon scattering, the same with one isotope of each element, and the same by relaxation times, which treat every collision as resisting the flow. Tunnelling between modes gives 48% of it, or 0.22 W/(m K), which is left out of the shares of the heat above. Our own correction for the longest sound waves, which phono3py's mesh samples poorly, gives 8% of the conductivity. In grains of 100 nm, whose walls scatter every phonon, it is 0.44 W/(m K), or 94% as much. That includes 0.22 W/(m K) of tunnelling, which was calculated again with the walls' scattering added to the modes' widths. Of the heat in those grains, tunnelling aside, half is carried below 28 cm⁻¹ and nine tenths below 118, and the lowest three branches carry 54%. With tunnelling, the conductivity within such a grain is 0.42 W/(m K) along a, 0.38 along b and 0.52 along c. Tunnelling isn't calculated again for the mean values without four-phonon scattering and with one isotope of each element, but is held at 0.22 W/(m K).", "By the fitted force constants, the lowest optical mode at Γ is 25 cm⁻¹, moving the atoms mostly along a, with 55% of its kinetic energy on Lu and 43% on Cl (32% on Cl1 and 11% on Cl2); and the lowest mode of the waves that double the cell, at q = (0, 1/2, 0), is 16 cm⁻¹, moving the atoms mostly along a, with 53% of its kinetic energy on Lu and 42% on Cl (24% on Cl1 and 19% on Cl2). Under 40 cm⁻¹ the fit can be off by tens of cm⁻¹, and can hide a weak instability. A mode can be low because its atoms are heavy, so these shares needn't show which atom is held most loosely.", "At 600 K its phonons are strongly damped. Heat then also shifts their frequencies, which is left out, and can change the value by a third or more.", "A separate calculation of its harmonic spectrum, by frozen waves, found no imaginary mode at its own wavevectors."]}, "run_times": {"this_property": ["Drawing of randomly displaced supercells: 1 s on 4 vCPUs (AMD EPYC).", "r²SCAN+rVV10 single point, 62 runs: from 9 s (72 atoms, 2 k-points) to 38 s (120 atoms, 4 k-points) on 16 vCPUs (AMD EPYC), summing to 19 min.", "r²SCAN DFPT permittivity and Born charges with their ground state (24 atoms, 18 k-points, further k-points of its own for the field's response): 22 s on 16 vCPUs (AMD EPYC).", "phono3py and FourPhonon, phonon Boltzmann transport with three-phonon scattering and randomly sampled four-phonon processes, after a fit of force constants to given forces (24 atoms, 243 three-phonon q-points): 5.8 min on 16 vCPUs (AMD EPYC).", "Together these used 6.8 vCPU-hours."]}}